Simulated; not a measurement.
{"formula": "Cs2Ag2VTe4", "space_group": "C222", "property": "plasma frequency and Fermi velocity", "method": {"name": "r²SCAN+rVV10", "program": "The DFT code and BoltzTraP2 26.3.1", "known_error": "In our tests on 28 metals, its plasma frequencies missed the measured ones by 13% in the median and were mostly too high, most of all in the magnets Fe and FeSn, at 1.7 and 2.6 times the measured."}, "notes": ["BoltzTraP2 interpolated the bands from 308 irreducible k-points. The sums over the Fermi surface are at 300 K, without spin–orbit coupling. The plasma frequency is Drude's, unscreened. All electrons are taken to have one mean free path λ, which isn't calculated. Correlations that make electrons heavier are left out.", "These are the figures of the magnetic order that is given, and can change much with that order.", "The remaining notes are on the crystal's structure and ground state.", "r²SCAN+rVV10 can give a metal moments that are too large, or that the real one lacks, and can choose the wrong order."], "caution": "Some of these results are doubtful; see the notes after them.", "structure": {"cell": {"a": 6.562, "b": 14.724, "c": 6.525}, "sites": [["Cs", "4k", 0.25, 0.25, 0.2687], ["Ag", "2a", 0, 0, 0], ["Ag", "2c", 0.5, 0, 0.5], ["V", "2b", 0, 0.5, 0], ["Te", "8l", 0.2283, 0.396, 0.7738]], "relaxed_in": "r²SCAN+rVV10", "starting_structure": "a calculated one, made by putting other elements into a structure from the Materials Project or the Crystallography Open Database and relaxing it with the learned potential PET-OMat"}, "values": {"plasma_frequency_eV": 0.83, "rms_fermi_velocity_1e5_m_per_s": 2.0, "resistivity_times_mean_free_path_1e-16_ohm_m2": 146, "lowest_plasma_frequency_eV": 0.38, "highest_plasma_frequency_eV": 1.03, "resistivity_times_mean_free_path_along_best_axis_1e-16_ohm_m2": 98.4, "resistivity_times_mean_free_path_along_worst_axis_1e-16_ohm_m2": 563, "spin_polarisation_of_current_percent": 100}, "ground_state": {"method": "r²SCAN+rVV10", "program": "dft", "energy_above_hull_meV_per_atom": 10, "magnetic_order": "ferromagnetic", "kind_of_order_is_decided_in_this_method": false}, "notes_on_the_results": {"notes": ["The plasma frequency is 1.03 eV along a, 0.93 along c and 0.38 along b, with a root mean square of 0.83.", "The resistivity times λ is 98.4 × 10⁻¹⁶ Ω m² along a, 116 along c and 563 along b, with a harmonic mean of 146.", "The mean plasma frequency is 0.83 eV for the majority spin and 0.00 eV for the minority spin, which add in squares. In these sums the two spins have 0.23 and 0.00 states per eV and atom. With one relaxation time, the current's spin polarisation is 100%, in favour of the majority spin.", "In this method it has few carriers, whose number rests on a slight overlap of the bands, so these figures are only rough.", "The remaining notes are on the crystal's structure and ground state.", "The magnetic order is undecided, since the lowest states are too close to rank with confidence."]}, "run_times": {"this_property": ["r²SCAN+rVV10 single point with band energies, 5 runs (9 atoms, 288 k-points, spin-polarised): from 41 s (bands at 58 k-points) to 1.8 min (bands at 320 k-points) on 16 vCPUs (Intel Xeon), summing to 5.8 min.", "BoltzTraP2, band interpolation and Boltzmann transport, 3 runs (9 atoms, 4 bands): from 2 s (58 irreducible k-points) to 3 s (308 irreducible k-points) on 4 vCPUs (Intel Xeon), summing to 7 s.", "Together these used 94 vCPU-minutes."]}}